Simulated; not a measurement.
{"formula": "RbSrCeCl6", "space_group": "P-31c", "property": "effective masses", "method": {"name": "r²SCAN+U without spin–orbit coupling or phonons, as the bare bands' conductivity masses, averaged over each edge's carriers at 300 K", "program": "The DFT code and BoltzTraP2 26.3.1", "known_error": "Our tests don't cover masses that fail their checks, or that are from a gap under 0.1 eV."}, "notes": ["Values are capped at 50 mₑ. A heavier mass is only rough, and the interpolation's noise can make it far too light.", "These masses can depend strongly on the U, and with the same U two codes differed by a quarter in one of our tests. Real carriers in such a crystal may hop as small polarons, which are left out.", "The remaining notes are on the crystal's structure and ground state.", "In our tests on UO₂, CeO₂ and CeF₃, the gap in r²SCAN+U was about 1 to 3 eV too narrow (against the measured gaps in Chen and Kaltsoyannis, J. Phys. Chem. C 126, 11426, 2022; Lukens et al., Chemical Science, 2023; and Itoh et al., Journal of Luminescence, 2009).", "r²SCAN+U can choose the wrong magnetic order, or give one to a crystal that really has none."], "caution": "Some of these results are doubtful; see the notes after them.", "structure": {"cell": {"a": 7.509, "c": 13.523}, "sites": [["Rb", "2b", 0, 0, 0], ["Sr", "2c", "1/3", "2/3", 0.25], ["Ce", "2d", "2/3", "1/3", 0.25], ["Cl", "12i", 0.0123, 0.3747, 0.6361]], "relaxed_in": "r²SCAN+U (U = 1 eV on Ce)", "starting_structure": "a calculated one from the Alexandria database"}, "values": {"electron_mass_mₑ": null, "hole_mass_mₑ": null}, "ground_state": {"method": "r²SCAN+U", "program": "dft", "energy_above_hull_meV_per_atom": 49, "magnetic_order": "ferromagnetic", "kind_of_order_is_decided_in_this_method": false}, "notes_on_the_results": {"notes": ["Carrier masses, by BoltzTraP2 on the DFT code's bands in r²SCAN+U without spin–orbit coupling, whose gap is 2.17 eV. They are averaged over the carriers in all of a band edge's valleys at 300 K, with one relaxation time. The figures in these notes are only a guide, and aren't given as values.", "Electrons, whose edge lies at L: 1500 mₑ in the ab plane and 3700 along c, with a harmonic mean of 1800. Their density-of-states mass, that of one band with both spins which would hold as many carriers as all their valleys do, is 38.6 mₑ. Two bands of one spin meet at the edge, to within 5 meV. The other spin's edge lies about 0.83 eV higher.", "Holes, whose edge lies at M: over 37000 mₑ in all directions. Their band comes within 0.02 eV of that edge at L, where the gap counts as direct. Their density-of-states mass, that of one band with both spins which would hold as many carriers as all their valleys do, is 24.1 mₑ. Two bands of one spin meet at the edge, to within 5 meV. The other spin's edge lies about 2.27 eV lower.", "The interpolation failed our checks on a uniform k-mesh of 108 points, so these masses are from one of 44,376, with any finer points near the band edges.", "These masses aren't settled, since they fail our usual checks: the holes' interpolated slopes are too far from the calculated ones.", "The remaining notes are on the crystal's structure and ground state.", "The magnetic order is undecided, since the lowest states are too close to rank with confidence. The spins lie 7.5 Å or more apart and hardly couple, so they would be paramagnetic at all but the lowest temperatures."]}, "run_times": {"this_property": ["r²SCAN+U single point with band energies, 47 runs (18 atoms, 75 k-points, spin-polarised): from 17 s (bands at 2 k-points) to 6.2 min (bands at 376 k-points) on 16 vCPUs, summing to 2.2 h.", "BoltzTraP2, band interpolation and Boltzmann transport, 5 runs (18 atoms, 8 bands): from 3 s (17 irreducible k-points) to 15 s (564 irreducible k-points) on 4 vCPUs (AMD EPYC), summing to 29 s.", "BoltzTraP2, band interpolation and Boltzmann transport, 2 runs (18 atoms, 8 bands): 47 s (1,504 irreducible k-points) and 5.7 min (4,405 irreducible k-points) on 32 vCPUs (Intel Xeon).", "Together these used 39 vCPU-hours."]}}